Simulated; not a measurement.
{"material": "amorphous Sb₁₉Ge₁₂Te₆₉", "family": "selector and phase-change alloys", "design": {"base": "Te", "second": "Sb", "second_percent": 19, "third": "Ge", "third_percent": 12, "fourth": null, "fourth_percent": 0}, "nominal_atomic_percent": {"Ge": 12.0, "Sb": 19.0, "Te": 69.0}, "method": "A learned potential (a NEP) cooled 6 melts of about 99 atoms (starting temperature 1200 K) at 0.7 to 2.1 K/ps, under 0.3 GPa, and another, PET-MAD, annealed them. r²SCAN+rVV10 then relaxed each glass's atoms and volume at 0 K. The melts were cooled under a load, which was chosen to bring six trial glasses near their measured densities. So fast a quench leaves more disorder than a real glass has, and the composition may really crystallise or unmix. The cells were relaxed in r²SCAN+rVV10 at one k-point, without spin, first by VASP and then more tightly by our DFT code, which moved a cell's atoms by up to 0.27 Å. The density, the neighbours, the spectrum and HSE06's levels are our DFT code's, of the cells as it left them. The moduli, the formation energy and any dielectric constant are VASP's, of the cells as VASP had left them. A cell counts as relaxed if no force is over 0.15 eV/Å. A learned potential proposes how the ions follow a strain or a field, and directions in which it slides are pinned. That can leave one cell's modulus a fifth too high. The moduli are Voigt's averages, an upper bound. Neighbours are counted within 0.4 Å of the sum of their covalent radii but not across four-membered rings, and their means are over the atoms. The mean bond length averages each kind of bond's median. The formation energy is from the elements' crystals and molecules, whose runs had their own cutoff and k-meshes, with no correction. The electrons' responses are plain r²SCAN's. The spectrum is our DFT code's, of independent electrons on a 2×2×2 mesh, with the empty bands raised by HSE06's shift. Tauc's line is fitted where α is 100,000 to 400,000 per cm. The index is at 1550 nm, from that spectrum alone. The index leaves out the defects' absorption, below the Tauc gap or under 0.25 eV in r²SCAN. A nearly gapless cell's index can be a fifth from the others'. The gap between a cell's HSE06 levels is left out where its gap at Γ in r²SCAN+rVV10 is under 0.25 eV, as such a cell may have a lower state with spin.", "check_against_measurements": {"summary": "Against measurements on chalcogenide films and glasses, this method's mean error, and its root-mean-square error in a change, were: density 3% low and 4% (32 cases, and 1 with no value); Young's modulus 14% low and 20% (32 cases); index 7% high and 11% (18 cases); dielectric constant κ 4% high and 24% (8 cases, and 2 with no value); Tauc gap 22% low and 29% (27 cases). Over amorphous materials of all sorts, they were 1% high and 2% for 50 bond lengths, and 1% high and 13% for 53 coordination numbers. Between like materials the Tauc gap did no better than predicting no change. There were too few cases to judge dielectric constant κ. No formation energy or thermal conductivity was compared. The check didn't have our DFT code's relaxation, spectra and levels, so the errors with those are untested.", "properties": {"density": {"bar": "met", "least_change_taken_as_resolved": "10%"}, "Young's modulus": {"bar": "missed, with an error in a change of 20%, against a bar of 13% and 44% for predicting no change", "least_change_taken_as_resolved": "22%"}, "refractive index": {"bar": "missed, with an error in a change of 11%, against a bar of 3.5% and 22% for predicting no change", "least_change_taken_as_resolved": "13%"}, "mean bond length": {"bar": "missed, with an error in a change of 2.7% among films, against a bar of 2% and 22% for predicting no change", "least_change_taken_as_resolved": "4%"}, "mean coordination number": {"bar": "missed, with an error in a change of 13% (15% among films), against a bar of 10% and 69% for predicting no change", "least_change_taken_as_resolved": "17%"}}, "failed": {"Tauc gap, between like materials": "an error in a change of 29%, against a bar of 9% and 24% for predicting no change"}}, "caution": "Some of these results are doubtful; see the notes after them.", "density_g_per_cm3": {"mean": 5.696, "standard_error": 0.036, "cells": 5}, "youngs_modulus_gpa": null, "refractive_index": {"mean": 4.706, "standard_error": 0.062, "cells": 5}, "tauc_gap_ev": {"mean": 0.634, "standard_error": 0.032, "cells": 5}, "mean_coordination": {"mean": 2.592, "standard_error": 0.015, "cells": 5}, "mean_bond_length_angstrom": {"mean": 2.797, "standard_error": 0.007, "cells": 5}, "formation_energy_ev_per_atom": {"mean": 0.03, "standard_error": 0.003, "cells": 5}, "reuss_lower_bound_on_youngs_modulus_gpa": null, "neighbours": {"Ge": {"Te": {"number": 3.65, "median_distance_angstrom": 2.641}}, "Sb": {"Te": {"number": 3.287, "median_distance_angstrom": 2.894}}, "Te": {"Ge": {"number": 0.638, "median_distance_angstrom": 2.641}, "Sb": {"number": 0.901, "median_distance_angstrom": 2.894}, "Te": {"number": 0.671, "median_distance_angstrom": 2.833}}}, "spectrum": {"note": "Near and below the gap it includes the defect states that so fast a quench leaves. There one cell's transition can dominate, and so coarse a mesh can exaggerate it. Points that those lowest transitions dominate are left out.", "photon_energy_ev": [0.1, 1.1, 1.6, 2.1, 2.6, 3.1, 3.6], "epsilon_2": [0.0, 8.515, 15.055, 20.144, 20.656, 17.608, 14.151]}, "each_cells_hse06_gap_between_levels_at_gamma_ev": null, "hse06_shift_of_the_spectrum_ev": 0.278, "each_cells_refractive_index": [4.818, 4.748, 4.636, 4.841, 4.503], "notes_on_the_results": {"why_null": "Values of each_cells_hse06_gap_between_levels_at_gamma_ev, youngs_modulus_gpa and reuss_lower_bound_on_youngs_modulus_gpa that aren't known to be sound are left out.", "remarks": ["2 of the 6 melts showed Bragg peaks at first, and ended amorphous only when cooled again, faster.", "1 of the 6 melts ended with crystallites or stacked layers, and is left out.", "Cell 1 gave no response to a field. As VASP had left it, its gap in r²SCAN is under 0.25 eV, which is too narrow for a finite field.", "Cell 2 gave no response to a field. As VASP had left it, its gap in r²SCAN is under 0.25 eV, which is too narrow for a finite field.", "Cell 4 gave no response to a field. The electrons didn't reach self-consistency.", "HSE06's highest filled and lowest empty levels at Γ may be a defect's.", "HSE06's shift is how much further apart it puts the six levels on each side of the gap, on average, than r²SCAN does.", "Tauc's line is fitted to the cells' mean r²SCAN spectrum of independent electrons, raised by HSE06's shift, where α is 100,000 to 400,000 cm⁻¹.", "The cells that have a spectrum have a mean density of 5.696 g/cm³.", "These cells' mean spectrum absorbs at the index's wavelength (α is about 30,000 cm⁻¹), so that figure is the real part."]}, "run_times": ["melt and quench on a learned NEP in LAMMPS, and an anneal on PET-MAD-S 1.6, 6 runs (97 to 103 atoms): 830 to 1,887 s each on 4 vCPUs (AMD EPYC).", "r²SCAN+rVV10 relaxation in our DFT code, 5 runs (97 to 103 atoms): 88 to 142 s each on 8 vCPUs (AMD EPYC, Intel Xeon).", "r²SCAN optical spectrum and HSE06 levels in our DFT code, 5 runs (97 to 103 atoms): 125 to 405 s each on 16 vCPUs (AMD EPYC, Intel Xeon)."]}